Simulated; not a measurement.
{"formula": "TlNO3", "space_group": "P3_1", "property": "orbital make-up of the electronic states", "method": {"name": "r²SCAN, with Löwdin's projections of the states", "program": "our DFT code", "known_error": "In our tests on 61 crystals, our DFT code and VASP agreed within 0.05 eV on a centre and 1 point on a share nine times in ten, but another choice of orbitals often changes a share by 10 to 60% of itself, and typically moves a centre by 0.1 eV, or by 0.3 for an early metal's d and 0.7 for a metal's p."}, "notes": ["Our DFT code projects the states on free atoms' orbitals, made orthogonal by Löwdin's method, and our own script averages over energy, so counts and shares are approximate.", "A shell's centre is the mean energy of the middle 80% of its filled states, over all its element's atoms, and its marks are the means around their 10% and 90% points. Its count includes its share of the bonds, so a formally empty shell has one too.", "Energies are from the valence-band top, and states are counted down to −12 eV, or −17 for Tl 6s. A shell may have gaps between its marks, so its centre is a mean and needn't be a level. Weight in a distant band can pull a mark far out, and the centre too.", "The shares of the highest filled and the lowest empty state are means over any states that are degenerate with them. Those within 0.3 eV can differ, since a flatter band nearby can outweigh that state.", "The rest of the states lies in shells that aren't named, such as most elements' outer s, or in no orbital, as between the atoms.", "These states are calculated without spin–orbit coupling, which would split Tl 6p.", "The remaining notes are on the crystal's structure and ground state.", "The gap in r²SCAN is typically 20 to 30% too narrow, by our tests.", "With spin–orbit coupling a gap in r²SCAN is usually too narrow, so it needn't be nearer the real one than the gap without."], "caution": "Some of these results are doubtful; see the notes after them.", "structure": {"cell": {"a": 10.357, "c": 7.295}, "sites": [["Tl", "3a", 0.0878, 0.217, 0], ["Tl", "3a", 0.1127, 0.553, 0.3621], ["Tl", "3a", 0.4496, 0.2395, 0.387], ["N", "3a", 0.0959, 0.8902, 0.1439], ["N", "3a", 0.1289, 0.5952, 0.8288], ["N", "3a", 0.4591, 0.2202, 0.9119], ["O", "3a", 0.0215, 0.2504, 0.4391], ["O", "3a", 0.0593, 0.8059, 0.2802], ["O", "3a", 0.0695, 0.461, 0.7879], ["O", "3a", 0.0923, 0.639, 0.9692], ["O", "3a", 0.1147, 0.109, 0.376], ["O", "3a", 0.2297, 0.6915, 0.7261], ["O", "3a", 0.4019, 0.299, 0.9421], ["O", "3a", 0.4256, 0.1378, 0.7739], ["O", "3a", 0.5543, 0.2226, 0.0228]], "relaxed_in": "r²SCAN", "starting_structure": "a calculated one from the Materials Project"}, "values": {"filled_shells": {"Tl 6s": {"electrons_per_atom": 1.9, "centre_eV": -2.52, "lower_mark_eV": -4.2, "upper_mark_eV": -0.6}, "Tl 6p": {"electrons_per_atom": 0.5, "centre_eV": -4.45, "lower_mark_eV": -10.0, "upper_mark_eV": -1.3}, "N 2p": {"electrons_per_atom": 1.8, "centre_eV": -7.67, "lower_mark_eV": -8.4, "upper_mark_eV": -7.0}, "O 2p": {"electrons_per_atom": 4.5, "centre_eV": -3.09, "lower_mark_eV": -8.3, "upper_mark_eV": -0.3}}, "shares_within_0.3_eV_of_the_valence_band_top_percent": {"O 2p": 94, "Tl 6s": 4, "Tl 6p": 1, "the rest": 1}, "shares_within_0.3_eV_of_the_conduction_band_bottom_percent": {"O 2p": 40, "N 2p": 34, "Tl 6p": 23, "the rest": 2}, "shares_of_the_highest_filled_state_percent": {"O 2p": 90, "Tl 6s": 9, "Tl 6p": 1, "the rest": 1}, "shares_of_the_lowest_empty_state_percent": {"O 2p": 37, "N 2p": 34, "Tl 6p": 27, "the rest": 2}}, "ground_state": {"method": "r²SCAN", "program": "our DFT code", "energy_above_hull_meV_per_atom": 0, "magnetic_order": "none"}, "notes_on_the_results": {"notes": ["What a shell has below the lowest energy that is counted, as in the 2s bands of N, O and F, is left out, so its count can be short. That limit may run through a band here, so the marks and centres of Tl 6p may depend on it.", "The remaining notes are on the crystal's structure and ground state.", "The ground state's band edges weren't searched for again with spin–orbit coupling, so its gap with that may be too wide."]}, "run_times": {"this_property": ["Our DFT code, r²SCAN single point with density of states (45 atoms, 36 k-points, 392-point k-mesh for the density of states): 4.0 min on 16 vCPUs (Intel Xeon)."]}}